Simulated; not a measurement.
{"formula": "LuN", "space_group": "Fm-3m", "property": "the band gap in LAK, TASK, mTASK or HLE17, semilocal stand-ins for a hybrid", "method": {"name": "a meta-GGA made for gaps, starting from the crystal as relaxed in r²SCAN", "program": "VASP 6.6.1", "settings": {"functional": "LAK"}, "run_in": "LAK", "in_general": "Each meta-GGA is self-consistent on the ground state's structure and magnetic order, without spin–orbit coupling. In our tests against measured gaps, mean errors for s–p semiconductors and wide-gap insulators were: TASK +0.1 and −0.5 eV, mTASK +0.4 and +0.5, LAK −0.2 and −2.4, HLE17 −0.3 and −1.7, and r²SCAN −0.6 and −2.5. All were low for oxides with empty d shells, and TASK averaged −0.7 in oxides and fluorides. VASP gives the levels, and our own scripts find the band edges. Any check in GPAW calls Libxc through a wrapper of our own for LAK and HLE17, and makes some of its PAW files afresh."}, "structure": {"cell": {"a": 4.737}, "sites": [["Lu", "4a", 0, 0, 0], ["N", "4b", 0.5, 0.5, 0.5]], "relaxed_in": "r²SCAN", "starting_structure": "a measured one from the Crystallography Open Database"}, "values": {"band_gap_in_LAK_in_eV": 0.44, "excess_of_the_least_direct_gap_over_the_band_gap_in_LAK_in_eV": 0.69}, "notes_on_the_results": {"notes": ["Band gap in LAK, by VASP, on the structure that r²SCAN gave: 0.44 eV, indirect, from Γ to X. The least direct gap is 1.13 eV, at X.", "Band gap in r²SCAN itself, by our DFT code in the ground state: 0.20 eV, indirect, from Γ to X."]}, "run_times": {"this_calculation": ["VASP, LAK ground state and band-edge search (2 atoms, 9×9×9 k-mesh): 32 s on 16 vCPUs (Intel Xeon)."]}}